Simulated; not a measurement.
{"formula": "Nd2Ti2O5S2", "space_group": "I4/mmm", "property": "point defect", "of": {"defect": "F on O's site", "site": ["O", "8g", 0, 0.5, 0.0958]}, "method": {"name": "HSE06 supercell at one k-point, with the atoms held where r²SCAN left them after a search in PBEsol, and corrected for its size", "program": "VASP 6.6.1, with our DFT code for the band gap and the permittivities, and pydefect 0.10.1 for the correction"}, "notes": ["Charges from +1 to −1 were calculated, in a supercell of 99 atoms whose images lie 11.5 Å apart. There, at one mean-value k-point, away from Γ, VASP relaxed eleven defect structures with PBEsol, and then, with r²SCAN, the best at each charge that the defect held. A relaxation stops, often at its first step in the second functional, once it is predicted to gain under 4 meV more in the first or 8 meV in the second, and that gain is counted. One that runs out of steps may have up to 50 meV left. The size correction (after Kumagai and Oba) uses a static permittivity of 24 to 117 by axis. Of two sites it is on the one that is lowest at a charge of +1, by 0.27 eV in PBEsol. Its other charges were started only there, and on another site its levels may differ.", "Only the nearest neighbours are listed, so longer bonds may be left out.", "The remaining notes are on the crystal's structure and ground state.", "Nd is calculated as trivalent, with its 4f electrons held in the core, so their moment and levels are left out. Its PAW file is pslibrary's, regenerated with an added f projector that was set by agreement with VASP.", "The gap in r²SCAN is typically 20 to 30% too narrow, by our tests."], "caution": "Some of these results are doubtful; see the notes after them.", "values": {"host_band_gap_eV": 2.03, "stable_charges": [1, 0], "further_charges_may_be_stable": true, "transition_levels": [{"charges": "+1/0", "above_valence_band_eV": null, "below_conduction_band_eV": null}]}, "structure": {"cell": {"a": 3.847, "c": 23.306}, "sites": [["Nd", "4e", 0, 0, 0.3349], ["Ti", "4e", 0, 0, 0.0769], ["O", "2a", 0, 0, 0], ["O", "8g", 0, 0.5, 0.0958], ["S", "4e", 0, 0, 0.2032]], "relaxed_in": "r²SCAN", "starting_structure": "a measured one from the Crystallography Open Database"}, "ground_state": {"method": "r²SCAN", "program": "our DFT code", "energy_above_hull_meV_per_atom": 0, "magnetic_order_without_4f_moments": "none"}, "notes_on_the_results": {"notes": ["VASP then ran HSE06 on two of the defect's structures and on the perfect cell, with the atoms held. Those are the states that were stable in r²SCAN or might become so, and the hybrid hasn't tested any other charge. The valence-band top is the perfect cell's highest level, moved by r²SCAN's step from its k-point to the true top, and the gap of 2.0 eV is HSE06's by our DFT code. The 4f electrons of Nd are held in the core, so any band edge, level or trapping that they would bring is left out.", "A carrier is widely spread in the hybrid. In so small a cell its exchange with itself and the size correction then make its level too deep, so that isn't settled.", "As the Fermi level rises through the gap, the defect's charge goes from +1 to 0. (+1/0) isn't settled, and came out 1.86 eV above the valence-band top and 0.17 eV below the conduction-band bottom. No negative state was found to be stable in the gap (but no starting structure put a second electron into the first one's distortion).", "Counting from the valence-band top, the study from r²SCAN's energies, in the same gap, has (+1/0) at 1.89 eV. That study's energy at a charge of 0 isn't plain r²SCAN's, whose self-interaction tends to spread a carrier. The trapped electron's energy is taken from its orbital, as calculated in the same structure without that carrier. Not all of that study's levels are settled.", "At a charge of +1, it has 2 Ti at 2.12 Å and 2 Nd at 2.60 Å, where O had 2 Ti at 1.97 Å and 2 Nd at 2.51 Å. At a charge of 0, with one unpaired electron and 53% of the atoms' spin on two Ti, it has 2 Ti at 2.08 to 2.14 Å and 2 Nd at 2.61 Å, where O had 2 Ti at 1.97 Å and 2 Nd at 2.51 Å.", "At a charge of 0 a carrier has a wide orbital, which in so small a cell gains up to 0.08 eV too much by exchange with itself, so it may be bound that much less.", "At a charge of −1 the extra electrons spread widely from each of the search's usual starting structures that settled in PBEsol, whose conduction band lies too low. So four distorted starting structures were relaxed again at a k-point where that band lies 0.41 eV higher. None gave a settled structure with those electrons localised in the gap. A DX centre isn't ruled out."], "on_the_method": {"known_error": "Twenty donors' levels were 0.13 eV from measured ones on average, but the eight deeper than 0.1 eV were 0.3 off and the worst 1.2."}}, "run_times": {"this_property": ["Our DFT code, r²SCAN single point (11 atoms, 49 k-points): 8 s on 4 vCPUs (Intel Xeon).", "Our DFT code, HSE06 single point with band energies (11 atoms, 147 k-points, bands at 2 k-points): 2.1 min on 16 vCPUs (Intel Xeon).", "Our DFT code, r²SCAN single point with band energies (11 atoms, 144 k-points, bands at 4 k-points): 9 s on 4 vCPUs (Intel Xeon).", "Our DFT code, r²SCAN DFPT Γ-point phonons, permittivity and Born charges with their ground state (11 atoms, 128 k-points, 512-point k-mesh for the field's response in a reduced basis, 1,536-point k-mesh for the sum of the electric susceptibility): 11 min on 16 vCPUs (AMD EPYC).", "pydefect, finite-size charge corrections, 14 runs: 2 to 3 s each on 4 vCPUs, summing to 35 s.", "Its runs, timed or not, include those on the perfect crystal, and the semilocal search for the defect's structures."]}}